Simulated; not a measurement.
{"title": "Al in place of Si, by its depth in Si(001)-2×1, strained by +1.5% in its plane", "sort": "surface segregation", "process": "epitaxy on Si from the vapour, or its doping, pretreatment or contamination", "equation": "Al (deep) + Si (shallow) → Al (shallow) + Si (deep)", "surface": "Si(001)-2×1, strained by +1.5% in its plane: rows of dimers, eight to a cell. It is clean.", "series": [{"series": "surface segregation, as the dopant changes (crystal: Si; face: (001)-2×1; cover: none; strain: strained by +1.5% in its plane)", "what_changes": "the dopant", "here": "Al"}, {"series": "surface segregation, as the strain changes (dopant: Al; crystal: Si; face: (001)-2×1; cover: none)", "what_changes": "the strain", "here": "strained by +1.5% in its plane"}, {"series": "surface segregation, as the cover changes (dopant: Al; crystal: Si; face: (001)-2×1; strain: strained by +1.5% in its plane)", "what_changes": "the cover", "here": "none"}], "method": {"slab": "The slab has 14 atomic layers, and was built, before its strain, at the bulk's r²SCAN+rVV10 lattice constants. Its lowest two layers are held, as is the underside's ending of H. The top's reconstruction and cover were chosen, and weren't tested against others. The dopant was relaxed from the lattice's sites. No other form, such as an interstitial, was searched for. For this record DFT relaxed all but the 64 held atoms of the slab's 256 (AlSi₂₂₃H₃₂), in a periodic cell of 15.61 by 15.61 Å at 90° (2.44 nm²) that is 32.5 Å high.", "dft": "Plane-wave PAW DFT in our DFT code, with a cutoff of 510 eV (around which the plane waves fade out), the single k-point (0.25, 0.25), Gaussian smearing of 0.02 eV and a dipole correction. Structures were converged on r²SCAN+rVV10's own forces, to 0.03 eV/Å unless a doubt says otherwise, by our optimiser, in which a learned potential only chooses the next point. Each energy is then a single point with a search for lower electronic states, magnetic ones included. The values in HSE06-D3(BJ), rev-vdW-DF2 and RPBE are such single points on r²SCAN+rVV10's structures, and not those methods' own minima or saddles. RPBE has no dispersion term, so can put a state that dispersion binds, as it does a large adsorbed molecule, far too high.", "search": "Each slab was relaxed by DFT from the built lattice, with no search for rebuilt forms, so a lower form may exist. DFT also began from forms that like cases had found.", "warnings": "The optimiser's points go through the program's interface for dynamics, which can warn of a trajectory's energy whenever the search jumps to an unrelated structure. A real change of electronic state at a given structure shows against its single point, and is then listed as a doubt."}, "known_errors": ["This sort of step missed our check against measurements. Against 6 measured segregation enthalpies on Si(001) and Ge(001), r²SCAN+rVV10 was off by 0.29 eV on average (53% of their mean size), and too low in 4. On the same structures the error was 0.30 eV (53%) in HSE06-D3(BJ), 0.26 eV (47%) in rev-vdW-DF2, 0.28 eV (51%) in RPBE. Of 9 differences over 0.3 eV between those cases, r²SCAN+rVV10 had the right sign in 8, and was off by 0.39 eV (72%) on average. The references are all one laboratory's, from growth that may not have reached equilibrium, and no compound was checked.", "On our structures, mostly of non-metals, VASP's single points repeated 133 of r²SCAN+rVV10's barriers to 0.008 eV on average (1% of their mean size), and 159 reaction energies to 0.012 eV (1%). A finer k-mesh moved such values by under 0.01 eV on average (under 1%), and by 0.17 eV at most.", "Segregation energies can depend more on the k-mesh than that average, where the dopant gives a carrier. A dopant can also give its carrier to the surface's own states, and its energy then needn't have levelled off by the deep reference's layer.", "Energies are electronic ones, extrapolated to no smearing, with no zero-point, thermal or entropy terms and no spin–orbit coupling. They hold for this slab and coverage, and the slab's size wasn't varied for this case."], "doubts": ["Some of these results are doubtful; see the notes after them."], "values": [{"quantity": "segregation energy to the top atomic layer", "definition": "The neutral slab's energy with the Al atom there, less that with it in the ninth atomic layer, so it's negative where the shallower site is favoured. There is one Al atom to 244 Å² of the face, so neither state is the dilute bulk's. A state whose carrier was spread out was also relaxed from the structure and moments of one in which it's trapped.", "eV": {"r²SCAN+rVV10": -1.33, "HSE06-D3(BJ)": -1.44, "rev-vdW-DF2": -1.08, "RPBE": -1.11}, "agreement": "The slab's 3 methods with dispersion agree on the sign, and span 0.36 eV, or 27% of r²SCAN+rVV10's value. RPBE, without dispersion, has the same sign as r²SCAN+rVV10."}, {"quantity": "segregation energy to the second atomic layer", "definition": "As for the value before, at this site.", "eV": {"r²SCAN+rVV10": -0.77, "HSE06-D3(BJ)": -0.89, "rev-vdW-DF2": -0.59, "RPBE": -0.62}, "agreement": "The slab's 3 methods with dispersion agree on the sign, and span 0.30 eV, or 39% of r²SCAN+rVV10's value. RPBE, without dispersion, has the same sign as r²SCAN+rVV10."}, {"quantity": "segregation energy to the third atomic layer (between the dimer rows)", "definition": "As for the value before, at this site.", "eV": {"r²SCAN+rVV10": -0.54, "HSE06-D3(BJ)": -0.59, "rev-vdW-DF2": -0.32, "RPBE": -0.27}, "agreement": "The slab's 3 methods with dispersion agree on the sign, and span 0.27 eV, or 50% of r²SCAN+rVV10's value. RPBE, without dispersion, has the same sign as r²SCAN+rVV10."}, {"quantity": "segregation energy to the third atomic layer (under a dimer row)", "definition": "As for the value before, at this site.", "eV": {"r²SCAN+rVV10": -0.87, "HSE06-D3(BJ)": -0.91, "rev-vdW-DF2": -0.66, "RPBE": -0.7}, "agreement": "The slab's 3 methods with dispersion agree on the sign, and span 0.25 eV, or 29% of r²SCAN+rVV10's value. RPBE, without dispersion, has the same sign as r²SCAN+rVV10."}, {"quantity": "segregation energy to the fourth atomic layer (between the dimer rows)", "definition": "As for the value before, at this site.", "eV": {"r²SCAN+rVV10": -0.38, "HSE06-D3(BJ)": -0.5, "rev-vdW-DF2": -0.26, "RPBE": -0.28}, "agreement": "The slab's 3 methods with dispersion agree on the sign, and span 0.24 eV, or 63% of r²SCAN+rVV10's value. RPBE, without dispersion, has the same sign as r²SCAN+rVV10."}, {"quantity": "segregation energy to the fourth atomic layer (under a dimer row)", "definition": "As for the value before, at this site.", "eV": {"r²SCAN+rVV10": -0.84, "HSE06-D3(BJ)": -0.71, "rev-vdW-DF2": -0.52, "RPBE": -0.55}, "agreement": "The slab's 3 methods with dispersion agree on the sign, and span 0.32 eV, or 38% of r²SCAN+rVV10's value. RPBE, without dispersion, has the same sign as r²SCAN+rVV10."}, {"quantity": "segregation energy to the sixth atomic layer", "definition": "As for the value before, at this site.", "eV": {"r²SCAN+rVV10": -0.14, "HSE06-D3(BJ)": -0.23, "rev-vdW-DF2": -0.05, "RPBE": -0.06}, "agreement": "The slab's 3 methods with dispersion agree on the sign, and span 0.18 eV, or 129% of r²SCAN+rVV10's value. RPBE, without dispersion, has the same sign as r²SCAN+rVV10."}], "notes": ["HSE06-D3(BJ)'s values are less sure, since the program warned of the state “Al in the top atomic layer”, the state “Al in the second atomic layer”, the state “Al in the third atomic layer (between the dimer rows)”, the state “Al in the third atomic layer (under a dimer row)”, the state “Al in the fourth atomic layer (between the dimer rows)”, the state “Al in the fourth atomic layer (under a dimer row)” and the state “Al in the ninth atomic layer” (dispersion reference change, gap may close)."], "states": {"about": "All of these are r²SCAN+rVV10's, unless a key names another method. An atom's number is its place in the cell, and a bonded neighbour is any atom within about 1.3 times the sum of the covalent radii, which at a saddle can be a mere contact. Bader's charges are left out where their basins were doubtful, and on a slab with covalent bonds between like atoms, where their signs can mislead. Löwdin's are on another scale, and are too positive by the electrons that their orbitals miss, as their mean shows. Atoms' moments are Hirshfeld's. A slab's gap and edges are those of the whole thin slab at its k-points, surface states and underside included, so they aren't the material's own. Those points omit Γ, so they can overstate even the slab's gap, and serve only to compare states. The dipole is the whole cell's, and is positive where its positive end is on top.", "each": [{"state": "Al in the top atomic layer", "formula": "AlSi₂₂₃H₃₂", "forms_relaxed_by_dft": 2, "bonded_neighbours_Å": {"Al11": "Si23 2.42, Si27 2.42, Si12 2.42"}, "loewdin_charges_e": {"Al11": 0.31, "mean of all atoms": 0.04}, "moments_muB": {"cell": 1.0, "Si12": 0.56}, "gap_eV": {"r²SCAN+rVV10": 0.39, "HSE06-D3(BJ)": 0.74}, "band_edges_from_the_vacuum_eV": {"r²SCAN+rVV10": {"highest_filled": -5.1, "lowest_empty": -4.71}, "HSE06-D3(BJ)": {"highest_filled": -5.25, "lowest_empty": -4.51}}, "dipole_e_Å": -0.21, "positions_Å": "Al11 8.81 7.80 24.03; Si12 11.22 7.80 24.30; Si23 7.84 5.78 23.12; Si27 7.83 9.82 23.12"}, {"state": "Al in the second atomic layer", "formula": "AlSi₂₂₃H₃₂", "forms_relaxed_by_dft": 5, "bonded_neighbours_Å": {"Al23": "Si11 2.39, Si7 2.42, Si38 2.47, Si39 2.65"}, "loewdin_charges_e": {"Al23": 0.13, "mean of all atoms": 0.04}, "moments_muB": {"cell": 1.0, "Si12": 0.49}, "gap_eV": {"r²SCAN+rVV10": 0.45, "HSE06-D3(BJ)": 0.82}, "band_edges_from_the_vacuum_eV": {"r²SCAN+rVV10": {"highest_filled": -5.2, "lowest_empty": -4.75}, "HSE06-D3(BJ)": {"highest_filled": -5.36, "lowest_empty": -4.53}}, "dipole_e_Å": -0.25, "positions_Å": "Si7 8.53 3.61 24.67; Si11 8.67 7.64 23.87; Al23 7.73 5.50 23.38; Si38 5.78 5.80 21.90; Si39 9.76 6.03 21.75"}, {"state": "Al in the third atomic layer (between the dimer rows)", "formula": "AlSi₂₂₃H₃₂", "forms_relaxed_by_dft": 2, "bonded_neighbours_Å": {"Al38": "Si22 2.45, Si23 2.45, Si54 2.45, Si58 2.45"}, "loewdin_charges_e": {"Al38": 0.05, "mean of all atoms": 0.04}, "moments_muB": {"cell": 1.0, "Si7": 0.43, "Si10": 0.43, "Si9": -0.23, "Si8": -0.17}, "gap_eV": {"r²SCAN+rVV10": 0.04, "HSE06-D3(BJ)": 0.14}, "band_edges_from_the_vacuum_eV": {"HSE06-D3(BJ)": {"highest_filled": -4.93, "lowest_empty": -4.79}}, "dipole_e_Å": -0.08, "positions_Å": "Si22 3.76 5.87 23.21; Si23 7.93 5.84 23.21; Al38 5.84 5.85 21.93; Si54 5.83 3.86 20.49; Si58 5.87 7.85 20.49"}, {"state": "Al in the third atomic layer (under a dimer row)", "formula": "AlSi₂₂₃H₃₂", "forms_relaxed_by_dft": 2, "bonded_neighbours_Å": {"Al39": "Si55 2.46, Si59 2.47, Si24 2.59, Si23 2.59, Si8 2.97, Si11 2.99"}, "loewdin_charges_e": {"Al39": 0.17, "mean of all atoms": 0.04}, "moments_muB": {"cell": 1.0, "Si7": 0.29, "Si12": 0.26}, "gap_eV": {"r²SCAN+rVV10": 0.33, "HSE06-D3(BJ)": 0.65}, "band_edges_from_the_vacuum_eV": {"r²SCAN+rVV10": {"highest_filled": -5.07, "lowest_empty": -4.74}, "HSE06-D3(BJ)": {"highest_filled": -5.18, "lowest_empty": -4.53}}, "dipole_e_Å": -0.18, "positions_Å": "Si8 10.85 3.98 23.88; Si11 8.66 7.74 23.88; Si23 7.65 5.78 23.36; Si24 11.85 5.94 23.36; Al39 9.75 5.85 21.84; Si55 9.70 3.92 20.31; Si59 9.81 7.78 20.32"}, {"state": "Al in the fourth atomic layer (between the dimer rows)", "formula": "AlSi₂₂₃H₃₂", "forms_relaxed_by_dft": 2, "bonded_neighbours_Å": {"Al58": "Si75 2.45, Si42 2.46, Si74 2.46, Si38 2.46"}, "loewdin_charges_e": {"Al58": 0.05, "mean of all atoms": 0.04}, "moments_muB": {"cell": 1.0, "Si12": 0.44}, "gap_eV": {"r²SCAN+rVV10": 0.19, "HSE06-D3(BJ)": 0.49}, "band_edges_from_the_vacuum_eV": {"r²SCAN+rVV10": {"highest_filled": -5.09, "lowest_empty": -4.9}, "HSE06-D3(BJ)": {"highest_filled": -5.24, "lowest_empty": -4.75}}, "dipole_e_Å": -0.07, "positions_Å": "Si38 5.83 5.79 21.97; Si42 5.83 9.82 21.96; Al58 5.88 7.80 20.55; Si74 3.95 7.80 19.03; Si75 7.80 7.80 19.03"}, {"state": "Al in the fourth atomic layer (under a dimer row)", "formula": "AlSi₂₂₃H₃₂", "forms_relaxed_by_dft": 5, "bonded_neighbours_Å": {"Al59": "Si76 2.48, Si12 2.51, Si75 2.53, Si43 2.93, Si39 2.94"}, "loewdin_charges_e": {"Al59": 0.12, "mean of all atoms": 0.04}, "moments_muB": {"cell": 1.0, "Si2": 0.15, "Si5": 0.15, "Si13": 0.15, "Si10": 0.15}, "gap_eV": {"r²SCAN+rVV10": 0.23, "HSE06-D3(BJ)": 0.36}, "band_edges_from_the_vacuum_eV": {"r²SCAN+rVV10": {"highest_filled": -4.76, "lowest_empty": -4.53}, "HSE06-D3(BJ)": {"highest_filled": -4.7, "lowest_empty": -4.34}}, "dipole_e_Å": -0.21, "positions_Å": "Si12 10.42 7.80 23.19; Si39 9.67 5.15 22.00; Si43 9.67 10.45 22.00; Al59 9.83 7.81 20.74; Si75 7.78 7.80 19.27; Si76 11.74 7.80 19.16"}, {"state": "Al in the sixth atomic layer", "formula": "AlSi₂₂₃H₃₂", "forms_relaxed_by_dft": 2, "bonded_neighbours_Å": {"Al87": "Si102 2.42, Si75 2.43, Si103 2.44, Si71 2.45"}, "loewdin_charges_e": {"Al87": 0.04, "mean of all atoms": 0.04}, "moments_muB": {"cell": 1.0, "Si3": 0.45}, "gap_eV": {"r²SCAN+rVV10": 0.19, "HSE06-D3(BJ)": 0.46}, "band_edges_from_the_vacuum_eV": {"r²SCAN+rVV10": {"highest_filled": -5.05, "lowest_empty": -4.86}, "HSE06-D3(BJ)": {"highest_filled": -5.18, "lowest_empty": -4.72}}, "dipole_e_Å": 0.05, "positions_Å": "Si71 7.76 3.83 19.11; Si75 7.69 7.86 19.09; Al87 7.77 5.85 17.72; Si102 5.81 5.84 16.30; Si103 9.80 5.85 16.38"}, {"state": "Al in the ninth atomic layer", "formula": "AlSi₂₂₃H₃₂", "forms_relaxed_by_dft": 3, "bonded_neighbours_Å": {"Al139": "Si151 2.43, Si122 2.43, Si155 2.43, Si123 2.43"}, "loewdin_charges_e": {"Al139": 0.04, "mean of all atoms": 0.04}, "gap_eV": {"r²SCAN+rVV10": 0.0, "HSE06-D3(BJ)": 0.09}, "dipole_e_Å": -0.1, "positions_Å": "Si122 5.79 7.80 15.02; Si123 9.81 7.80 15.08; Al139 7.82 7.80 13.68; Si151 7.81 5.80 12.31; Si155 7.81 9.80 12.31"}]}, "notes_on_the_results": {"doubts": ["In the deep reference the dopant's carrier is spread out, while with the dopant in some shallower sites it's trapped on one other atom. Those values include that trapping, which a hybrid tends to favour.", "In at least one state a bare dimer is flat, with opposed spins, where the clean face's are buckled. ", "The slab is bonded otherwise in the state “Al in the fourth atomic layer (under a dimer row)” than in “Al in the ninth atomic layer” (Si7–Si39, Si8–Si39, Si12–Al59, Si15–Si43 and Si16–Si43 formed), so the energy between them includes that rebuilding."]}, "run_times": ["a run of our DFT code that needed more memory, 43 runs (256 atoms): 415 to 7,553 s each on 16 vCPUs (AMD EPYC, AMD EPYC 9755, Intel Xeon).", "r²SCAN+rVV10 relaxation in our DFT code, with the learned potential PET-MAD choosing the steps, 43 runs (256 atoms): 323 to 6,202 s each on 32 vCPUs (AMD EPYC, AMD EPYC 9755, Intel Xeon).", "r²SCAN+rVV10 single point in our DFT code, with a search for lower electronic states, 45 runs (256 atoms): 241 to 2,780 s each on 16 vCPUs (AMD EPYC, AMD EPYC 9755, Intel Xeon, Intel Xeon 6975P-C).", "r²SCAN+rVV10 relaxation in our DFT code, with the learned potential PET-MAD choosing the steps, 2 runs (256 atoms): 471 to 2,303 s each on 16 vCPUs (AMD EPYC, Intel Xeon).", "rev-vdW-DF2 single point in our DFT code, with a search for lower electronic states, 8 runs (256 atoms): 217 to 1,101 s each on 16 vCPUs (AMD EPYC, AMD EPYC 9755, Intel Xeon).", "RPBE single point in our DFT code, with a search for lower electronic states, 8 runs (256 atoms): 169 to 1,248 s each on 16 vCPUs (AMD EPYC, AMD EPYC 9755, Intel Xeon).", "HSE06-D3(BJ) single point in our DFT code, with a search for lower electronic states, 7 runs (256 atoms): 35 to 63 s each on one H100.", "HSE06-D3(BJ) single point in our DFT code, with a search for lower electronic states (256 atoms): 2,155 s on 32 vCPUs (AMD EPYC 9755)."]}